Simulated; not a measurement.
{"formula": "Sc2FeGa3", "space_group": "P6_3/mmc", "property": "relaxed structure and formation energy", "method": {"name": "r²SCAN", "program": "dft", "known_error": "On magnetic metals in our tests, it missed measured formation enthalpies by 0.08 eV per atom and volumes by 2% on average. Its competing phases and elements may have used any of our builds. Put on one zero, their energies agreed within 0.13 meV per atom in nine of ten, but about one magnetic run in fifty ended in another state."}, "notes": ["A learned potential took the relaxation's first steps, and DFT finished it. No distortion of lower symmetry was looked for, except any that an order of spins or orbitals brings, so the crystal may be unstable against one.", "The hull is built from a list of measured and predicted phases of these elements, in the same method. Most of those were relaxed by a learned potential and then loosely by DFT, which in a few left the potential's cell as it was.", "In our tests the cohesive energies of 22 transition metals missed by 0.4 eV per atom on average, and a compound carries its elements' errors in proportion.", "The states at the Fermi level are averaged over about 0.1 eV.", "The formation energy is relative to hcp Sc (ferromagnetic in r²SCAN, unlike the real metal; the moments lower that metal by about 40 meV per Sc atom), ferromagnetic bcc Fe and α-Ga.", "Our list of phases has no other structure of this formula, so none was compared.", "r²SCAN puts the magnetic metals Cr, Fe and Co too low in energy beside many of their compounds, so one that has been made can seem unstable, most of all where that element is among its competing phases. In our tests, the formation energies of CoSb, Co₂P, Zr₂Co, HfCo₂, FeGe, FeSi and Cr₃Si lay about 0.1 to 0.2 eV per atom above measured ones, but those of Pt's alloys with Cr or Fe (CrPt₃, FePt, FePt₃ and Fe₃Pt) lay about as far below.", "r²SCAN can give a metal moments that are too large, or that the real one lacks, and can choose the wrong order."], "caution": "Some of these results are doubtful; see the notes after them.", "values": {"formation_energy_eV_per_atom": -0.508, "energy_above_hull_meV_per_atom": 42, "cohesive_energy_eV_per_atom": 4.05, "band_gap_eV": 0.0, "states_at_fermi_level_per_eV_per_atom": 0.62, "unenhanced_sommerfeld_coefficient_mJ_per_K2_per_mol_of_atoms": 1.45, "density_g_per_cm3": 5.96, "volume_Å3_per_atom": 16.49, "magnetic_order": "antiferromagnetic", "kind_of_order_is_decided_in_this_method": true, "net_moment_μB_per_formula_unit": 0.0, "dimensions_of_bonding": 3, "is_polar": false, "nearest_neighbours_Å": {"Fe–Ga": 2.57, "Sc–Ga": 2.94}, "neighbours": {"Sc": "9 Ga (3 at 2.94 and 6 at 3.08 Å), 3 Fe at 3.07 Å and 4 Sc (3 at 3.17 and 1 at 3.21 Å)", "Fe": "6 Ga at 2.57 Å and 6 Sc at 3.07 Å [icosahedron]", "Ga": "2 Fe at 2.57 Å, 4 Ga (2 at 2.62 and 2 at 2.64 Å) and 6 Sc (2 at 2.94 and 4 at 3.08 Å) [icosahedron]"}, "lowest_mixture_of_other_formulas": [{"formula": "Sc3Ga5", "space_group": "Pnma", "share_of_atoms": 0.667, "formation_energy_eV_per_atom": -0.655, "structure_is_from": "the Materials Project"}, {"formula": "ScGa", "space_group": "Cmcm", "share_of_atoms": 0.167, "formation_energy_eV_per_atom": -0.683, "structure_is_from": "the Materials Project"}, {"formula": "Fe", "share_of_atoms": 0.167}], "energy_above_that_mixture_meV_per_atom": 42}, "structure": {"cell": {"a": 5.259, "c": 8.262}, "sites": [["Sc", "4f", "1/3", "2/3", 0.0558], ["Fe", "2a", 0, 0, 0], ["Ga", "6h", 0.8326, 0.6652, 0.25]], "relaxed_in": "r²SCAN", "before_relaxation": {"source": "a calculated one from the Alexandria database", "space_group": "P6_3/mmc", "cell": {"a": 5.231, "c": 8.229}, "sites": [["Sc", "4f", "1/3", "2/3", 0.053], ["Fe", "2a", 0, 0, 0], ["Ga", "6h", 0.835, 0.67, 0.25]]}}, "notes_on_the_results": {"notes": ["The relaxed crystal is itself among the listed phases, one from OQMD.", "In its magnetic order, a distortion strains the crystal by up to 0.6% and shifts atoms by up to 0.02 Å, which is averaged out in the structure that is given."]}, "run_times": {"relaxation_and_ground_state": ["The learned potential PET-OMat, first guess at the structure, which DFT may not use (12 atoms): 9 s on 4 vCPUs (AMD EPYC).", "r²SCAN single point, 2 runs (12 atoms, spin-polarised): 63 s (245 k-points, light settings) and 2.4 min (75 k-points) on 4 vCPUs (AMD EPYC).", "r²SCAN relaxation, 2 runs (spin-polarised): 18 s (12 atoms, 245 k-points, 6 steps) and 39 s (24 atoms, 90 k-points, 7 steps) on 16 vCPUs (AMD EPYC).", "r²SCAN single point, 9 runs (12 atoms, light settings): from 10 s (245 k-points) to 22 s (192 k-points, spin-polarised) on 4 vCPUs (AMD EPYC), summing to 2.9 min.", "r²SCAN single point, 10 runs (spin-polarised): from 18 s (24 atoms, 120 k-points, light settings) to 62 s (24 atoms, 224 k-points) on 16 vCPUs (AMD EPYC), summing to 5.0 min.", "r²SCAN single point with band energies (24 atoms, 224 k-points, bands at 135 k-points, spin-polarised): 91 s on 16 vCPUs (AMD EPYC).", "Together these used 2.4 vCPU-hours."]}}